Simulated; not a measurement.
{"step": "HN(CH3)2* → N(CH3)2* + H*", "face": "η₂-CuAl(001)", "about": "Part of a network of reactions for the thermal atomic layer deposition of CuAl on itself. The slab was cut from the crystal at rev-vdW-DF2's lattice (a = 12.064, b = 4.085, c = 6.914 Å), and is 11.3 Å thick, with its lowest 70% of atoms held and Al and Cu outermost. That cell is monoclinic, with β = 124.9°. In rev-vdW-DF2 it had the lowest surface energy of 43 endings of 6 low-index faces that aren't polar, each in its smallest cell, at chemical potentials midway between those of the film's equilibria with its two neighbouring solids. In rev-vdW-DF2's tests of this slab with Cl, CO and an adatom, a finer k-mesh than the energies' moved an energy of adsorption by up to 0.02 eV (1.6%), a wider cell (where the site was the same) by 0.01 eV (1.1%), and more held layers by 0.05 eV (3.6%), where the percentages are of those energies' mean size. The film is taken to be this form of the crystal, though it may grow in another, or be amorphous.", "method": "Plane-wave PAW DFT in our DFT code. rev-vdW-DF2 made the structures and vibrations, from starts that learned potentials proposed, and r²SCAN+rVV10, optB88-vdW and RPBE are single points on those structures. optB88-vdW is close kin to rev-vdW-DF2, so their agreement shows little, and RPBE has no dispersion, so it binds large fragments too weakly. A star marks what is adsorbed. Each fragment is alone in its cell on a clean face, where a film that grows is crowded and rough. Energies are electronic, with no zero-point energy unless they say so. The slab is Al60Cu55, with its lowest 80 atoms held, in a cell of 1.23 nm² by 27.5 Å, with a dipole correction. Its k-mesh is 2×2 shifted for structures and 3×3 shifted for energies, which are extrapolated from a Gaussian smearing of 0.2 eV. Each energy had a search for lower electronic states. rev-vdW-DF2's also tested for a magnet, and the other methods have spin only where it found one. Wavenumbers are with the slab held still, so by the reduced mass the stretch of a bond to one of its atoms is too low, by up to about half where that atom is much the lighter. Reactants and products are each at their lowest found, and apart, from runs that aren't among those timed here. Free molecules and solids were relaxed in rev-vdW-DF2 too, in cells and meshes of their own, and each method has one cutoff for them and the slab. Atoms count as bonded within 1.22 times the sum of their covalent radii plus 0.1 Å, and hollows of different stacking aren't told apart.", "search": "The learned potential PET-MAD began 18 scans and 40 guesses with the bonds half made, and refined the lowest, which it also tried at 24 other places. Another learned potential climbed from 32 copies of the lowest tops. DFT tried 4 of the lowest paths, and a lower one may exist. Moves between sites and conformers are taken to be faster than the step. One calculator jumped between all these structures, which is the likely cause of any warning on its trajectory's energy.", "known_errors": ["Against 15 barriers of small molecules on Ru, Rh, Ir and NiAl, derived from measurements (three are those of functionals that match molecular beams, one of them RPBE), the mean absolute error was 0.41 eV (46% of the mean size) in rev-vdW-DF2, 0.50 (55%) in r²SCAN+rVV10, 0.35 (39%) in optB88-vdW and 0.16 (18%) in RPBE. On average rev-vdW-DF2 put the 7 from the gas 0.56 eV (77%) too low, the 5 splittings on the surface 0.29 eV (31%) too low and the 3 recombinations 0.28 eV (22%) too high. In rev-vdW-DF2, 29 differences between them of over 0.2 eV (0.87 on average) were 58% off, and 86% had the right sign. So rev-vdW-DF2 missed our pass mark (0.2 eV and 25%, with differences under 50% off and 85% right in sign). RPBE met it. Trends between faces are barely tested. No measured case had a halogen, a precursor or a large ligand, or was on Mo or a silicide.", "A random 162 steps were searched again on PET-MAD alone, about three times as hard and from another seed. In rev-vdW-DF2 its top was over 0.1 eV lower (about 14% of a typical barrier) in 24, and that much higher in 11. Only 10 of the lower ones were converged saddles that lead to the products, and those were at most 0.5 eV lower.", "As a test of the program alone, VASP made r²SCAN+rVV10 single points on the same structures for 1099 steps of smaller fragments without spin. Its barriers differed from our DFT code's by a mean 0.004 eV (0.6% of their mean size), and by at most 0.03."], "outcome": "The top is a saddle that was converged on DFT's forces, with a negative curvature along its mode. DFT relaxations from its two sides gave the structures before and after it. Those could stop at 0.05 eV/Å, so either may be a shelf and no true minimum.", "top_above_the_reactants_eV": {"rev-vdW-DF2": 0.98, "r²SCAN+rVV10": 1.22, "optB88-vdW": 0.92, "RPBE": 1.08, "range": "0.30 eV, 29% of their mean size (0.30 eV without RPBE)"}, "top_above_the_free_molecule_eV": {"rev-vdW-DF2": -0.42, "r²SCAN+rVV10": -0.3, "optB88-vdW": -0.54, "RPBE": 0.41, "range": "0.95 eV, 228% of their mean size (0.24 eV without RPBE)", "signs": "differ, but only by RPBE's"}, "reaction_energy_eV": {"rev-vdW-DF2": 0.03, "r²SCAN+rVV10": 0.21, "optB88-vdW": -0.1, "RPBE": 0.12, "range": "0.31 eV, 270% of their mean size (0.31 eV without RPBE)", "signs": "differ"}, "rates": {"about": "By transition-state theory, at kT/h over the highest in free energy of the top and the two sides, with no tunnelling, diffusion or count of equivalent paths. Where two fragments meet, a constant is per site, and is to be multiplied by both coverages. The adsorbate's atoms vibrate harmonically on a rigid slab, with imaginary modes and those under 50 cm⁻¹ raised to that, which understates the entropy of what is loosely bound.", "°C": [200, 300, 400], "forward": {"rev-vdW-DF2_zero_point_change_to_the_top_eV": -0.25, "rev-vdW-DF2_prefactor_over_the_top_at_300_°C_per_s": "7.3e+12", "log10_rate_constant_per_s": {"rev-vdW-DF2": [5.0, 6.5, 7.5], "r²SCAN+rVV10": [2.5, 4.4, 5.7], "optB88-vdW": [5.7, 7.0, 8.0], "RPBE": [3.9, 5.6, 6.7], "range": [3.2, 2.6, 2.3], "range_without_RPBE": [3.2, 2.6, 2.3]}}, "backward": {"rev-vdW-DF2_zero_point_change_to_the_top_eV": -0.06, "rev-vdW-DF2_prefactor_over_the_top_at_300_°C_per_s": "2.3e+13", "log10_rate_constant_per_s": {"rev-vdW-DF2": [3.8, 5.5, 6.7], "r²SCAN+rVV10": [3.2, 5.0, 6.3], "optB88-vdW": [3.1, 5.0, 6.3], "RPBE": [3.7, 5.5, 6.7], "range": [0.7, 0.5, 0.4], "range_without_RPBE": [0.7, 0.5, 0.4]}}, "from_the_gas": {"about": "Of an ideal gas that is trapped at every collision, and then either leaves or takes this step, on 15 sites a nm².", "collisions_per_site_and_s_at_10_Pa": [12000.0, 11000.0, 10000.0], "log10_chance_per_collision": {"rev-vdW-DF2": [0.0, 0.0, -0.1], "r²SCAN+rVV10": [-0.1, -0.3, -0.6], "optB88-vdW": [0.0, 0.0, 0.0], "RPBE": [-6.9, -6.2, -5.8], "range": [6.9, 6.2, 5.8], "range_without_RPBE": [0.1, 0.3, 0.6]}}}, "in_rev-vdW-DF2": {"apart": {"HN(CH3)2*": "N to 1 Al", "N(CH3)2*": "N to 2 Al", "H*": "H to 1 Al"}, "along_the_path": {"before": {"eV_against_the_top_on_the_structures_mesh": -1.0, "parting_N5–H6_Å": 1.04, "bonded": "N to 1 Al"}, "top": {"eV_against_the_top_on_the_structures_mesh": 0.0, "parting_N5–H6_Å": 1.57, "bonded": "N to 1 Al; H to 1 Al"}, "after": {"eV_against_the_top_on_the_structures_mesh": -0.66, "parting_N5–H6_Å": 3.04, "bonded": "N to 1 Al; H to 1 Al"}}, "at_the_top": {"bonds_to_the_slab_Å": {"N5–Al(s)": [1.92], "H6–Al(s)": [1.79]}, "own_bonds_Å": {"C1–N5": 1.46, "N5–C7": 1.46}, "bader_charge_e": -0.94, "bader_charges_e": {"C1": 0.32, "N5": -1.23, "C7": 0.33}, "work_function_eV": {"clean": 4.09, "with_it": 3.88}, "largest_move_of_a_slab_atom_Å": 0.45, "wavenumbers_cm-1": "1065i 76 101 105 152 193 233 243 372 475 822 916 1019 1026 1065 1128 1133 1208 1378 1404 1406 1423 1425 1442 2877 2888 2930 2942 2946 2963", "structure_Å": "C1 0.00 0.00 2.88; H2 0.86 0.42 3.43; H3 -0.47 0.81 2.31; H4 -0.73 -0.37 3.62; N5 0.42 -1.08 1.98; H6 -0.98 -1.61 1.52; C7 0.98 -2.19 2.75; H8 1.50 -2.90 2.08; H9 1.72 -1.83 3.49; H10 0.19 -2.74 3.29; Al(s) 1.04 -0.63 0.22; Al(s) -2.20 -2.15 0.32"}}, "notes": ["No barrier was sought between the gas and its adsorbed state."], "run_times": ["a search for a fragment's poses with the learned potential PET-MAD (125 atoms): 518 s on 16 vCPUs (AMD EPYC).", "a search for a step's saddles with the learned potential PET-MAD (125 atoms): 1,141 s on 16 vCPUs (Intel Xeon).", "rev-vdW-DF2 search for a saddle and its ends in our DFT code, with the learned potential PET-MAD choosing the steps, 2 runs (125 atoms): 1,013 to 1,247 s each on 16 vCPUs (AMD EPYC, Intel Xeon).", "rev-vdW-DF2 relaxation of a slab in our DFT code (115 atoms): 109 s on 16 vCPUs (Intel Xeon).", "rev-vdW-DF2 single point on a slab in our DFT code, with a search for lower electronic states, 3 runs (115 to 125 atoms): 61 to 1,174 s each on 16 vCPUs (Intel Xeon).", "r²SCAN+rVV10 single point on a slab in our DFT code, with a search for lower electronic states, 2 runs (115 to 125 atoms): 171 to 285 s each on 16 vCPUs (AMD EPYC).", "optB88-vdW single point on a slab in our DFT code, with a search for lower electronic states, 2 runs (115 to 125 atoms): 148 to 266 s each on 16 vCPUs (Intel Xeon).", "RPBE single point on a slab in our DFT code, with a search for lower electronic states, 2 runs (115 to 125 atoms): 43 to 50 s each on 16 vCPUs (AMD EPYC).", "searches for saddles and their ends with a learned potential, and not DFT (125 atoms): 21 s on one shared H100.", "rev-vdW-DF2 force constants of an adsorbate by finite differences in our DFT code, 2 runs (125 atoms): 818 to 1,171 s each on 16 vCPUs (AMD EPYC)."]}